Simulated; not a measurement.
{"formula": "In4GeS3", "space_group": "I4/mmm", "property": "Seebeck coefficient against doping and temperature", "of": {"carriers": "holes"}, "method": {"name": "Boltzmann equation at a constant relaxation time, on r²SCAN's bands with spin–orbit coupling", "program": "Our DFT code and BoltzTraP2 26.3.1", "known_error": "In our tests on six undoped semimetals at 300 K, it had the wrong sign in four, and missed the measured coefficients by 9 to 177 μV/K. In later tests with our DFT code on ScAs and WSi₂, whose bands overlap by over 1 eV, it had the right signs, and missed their small coefficients by up to 7 μV/K. Our only test on a doped crystal whose bands overlap by over 0.1 eV in r²SCAN was Cu₃SbSe₄, which is really a semiconductor, and there it missed measured coefficients by up to 340 μV/K."}, "notes": ["Each mass is that of one parabolic band with as many holes and the same conductivity or Seebeck coefficient. Those are of the holes alone, and count the undoped crystal's own among them. The Seebeck mass is null where no such band was found.", "The values without an axis are for grains of all orientations side by side.", "While one sign of carrier conducts, the coefficient depends on how the relaxation time changes with energy, and not on its length. The second set of values has scattering in proportion to the density of states, which in doped crystals missed measurements by more, nearly always falling short, and sometimes had the wrong sign. Among undoped semimetals it had the measured sign in CoSi, NbP, NbAs, TaAs and ScAs, but on r²SCAN's bands not in Fe₂VAl.", "Doping only moves the Fermi level in the static crystal's bands, which is crude at 10²¹ per cm³. Phonon drag and polarons are left out, and whether the crystal can be so doped or so heated isn't calculated."], "caution": "Some of these results are doubtful; see the notes after them.", "values": {"net_doping_per_cm3": [1e+18, 1e+19, 1e+20, 1e+21], "seebeck_coefficient_microvolt_per_K": {"300 K": [-3, -3, -3, -4], "600 K": [-5, -5, -5, -7], "900 K": [-8, -8, -8, -10]}, "seebeck_coefficient_with_scattering_by_density_of_states_microvolt_per_K": {"300 K": [9, 9, 8, 5], "600 K": [14, 14, 14, 9], "900 K": [17, 17, 17, 13]}, "seebeck_coefficient_by_axis_microvolt_per_K": {"a": {"300 K": [-1, -1, -1, -3], "600 K": [-2, -2, -3, -5], "900 K": [-4, -4, -4, -7]}, "c": {"300 K": [-7, -7, -7, -8], "600 K": [-15, -15, -15, -15], "900 K": [-22, -22, -22, -22]}}, "conductivity_over_relaxation_time_1e18_per_ohm_m_s": {"300 K": [500, 500, 500, 480], "600 K": [500, 500, 500, 480], "900 K": [490, 490, 490, 470]}, "conductivity_over_relaxation_time_by_axis_1e18_per_ohm_m_s": {"a": {"300 K": [590, 590, 580, 570], "600 K": [580, 580, 580, 570], "900 K": [570, 570, 570, 560]}, "c": {"300 K": [330, 330, 330, 300], "600 K": [330, 330, 330, 300], "900 K": [330, 330, 330, 300]}}, "undoped_seebeck_coefficient_microvolt_per_K": {"300 K": -3, "600 K": -5, "900 K": -8}, "undoped_seebeck_coefficient_with_scattering_by_density_of_states_microvolt_per_K": {"300 K": 9, "600 K": 14, "900 K": 17}, "undoped_seebeck_coefficient_by_axis_microvolt_per_K": {"a": {"300 K": -1, "600 K": -2, "900 K": -4}, "c": {"300 K": -7, "600 K": -15, "900 K": -22}}, "undoped_conductivity_over_relaxation_time_1e18_per_ohm_m_s": {"300 K": 500, "600 K": 500, "900 K": 490}, "undoped_conductivity_over_relaxation_time_by_axis_1e18_per_ohm_m_s": {"a": {"300 K": 590, "600 K": 580, "900 K": 570}, "c": {"300 K": 330, "600 K": 330, "900 K": 330}}, "undoped_carriers_of_each_sign_per_cm3": {"300 K": 4.2e+21, "600 K": 4.3e+21, "900 K": 4.3e+21}, "fermi_level_below_the_valence_band_top_eV": {"300 K": [1.65, 1.65, 1.66, 1.75], "600 K": [1.65, 1.65, 1.66, 1.75], "900 K": [1.66, 1.66, 1.67, 1.76]}, "conductivity_mass_in_electron_masses": {"300 K": [0.54, 0.54, 0.55, 0.59], "600 K": [0.55, 0.55, 0.55, 0.59], "900 K": [0.56, 0.56, 0.56, 0.6]}, "seebeck_mass_in_electron_masses": {"300 K": [null, null, null, null], "600 K": [0.29, 0.29, 0.27, null], "900 K": [0.3, 0.3, 0.28, 0.14]}, "overlap_of_these_bands_eV": 3.24}, "structure": {"cell": {"a": 5.624, "c": 11.201}, "sites": [["In", "4c", 0, 0.5, 0], ["In", "4e", 0, 0, 0.2476], ["Ge", "2a", 0, 0, 0], ["S", "2b", 0, 0, 0.5], ["S", "4d", 0, 0.5, 0.25]], "relaxed_in": "r²SCAN", "starting_structure": "a calculated one from the Alexandria database"}, "ground_state": {"method": "r²SCAN", "program": "our DFT code", "energy_above_hull_meV_per_atom": 102, "magnetic_order": "none"}, "repeats": [{"of": "Boltzmann transport at a constant relaxation time", "report": ["Where the record gives no value, any figure that this repeat has for it isn't a value either.", "It rests on VASP's bands in r²SCAN, with spin–orbit coupling. Only the bands were repeated. Any amount by which they were moved apart is set by the first code's gaps, and is unchecked. The interpolation, the sums and what is assumed of the scattering are the same for both codes.", "The bands then have an overlap of 3.25 eV.", "At the same dopings, the Seebeck coefficients in μV/K are −3, −3, −3 and −4 at 300 K; −5, −5, −5 and −7 at 600 K; −8, −8, −8 and −10 at 900 K.", "Undoped, the coefficient is −3 at 300 K; −5 at 600 K; −8 at 900 K.", "The doped conductivities over the relaxation time, in 10¹⁸/(Ω m s), are 500, 500, 500 and 480 at 300 K; 500, 500, 500 and 480 at 600 K; 490, 490, 490 and 470 at 900 K."], "run_times": {"this_calculation": ["BoltzTraP2, band interpolation and Boltzmann transport (8 atoms, 24 bands, 694 irreducible k-points): 28 s on 4 vCPUs (AMD EPYC).", "BoltzTraP2, band interpolation and search for valleys (8 atoms, 24 bands, 694 irreducible k-points): 18 s on 4 vCPUs (AMD EPYC)."]}}], "notes_on_the_results": {"notes": ["The undoped crystal's own electrons and holes change the coefficient by 10 μV/K or more up to 10²¹ per cm³ at 300 K, up to 10²¹ at 600 K and up to 10²¹ at 900 K, and the second set's often at heavier doping and lower temperature too. Those values, of which some even have their sign reversed, hang on the overlap, and on giving electrons and holes the same relaxation time. r²SCAN can close a real gap. HSE06 gives these bands no gap.", "The bands have an overlap of 3.24 eV, against an overlap of 3.31 eV without spin–orbit coupling. A narrow gap or an overlap can change much with the method, and these results with it.", "Within 0.3 eV of their top, the valence bands have maxima at the zone-boundary point k = (0.5, 0.5, 0.5) (2 valleys). Here k is in the reciprocal axes of the conventional cell. Valleys with a barrier of under 15 meV between them count as one.", "BoltzTraP2 interpolated the bands from 694 k-points that symmetry leaves distinct, and misses further points in and around the overlap by about 7 meV.", "If the real crystal has a gap, even HSE06 may leave it too narrow or closed, since the structure was relaxed without one, which can move the bonds that set it.", "The undoped values hang on the overlap, and the coefficient above all on the assumption that electrons and holes have the same relaxation time. At 300, 600 and 900 K the two sets disagree even in its sign, so the bands alone don't settle it.", "No doping that was calculated gives the coefficient the carriers' own sign, so they have no power factor."]}, "run_times": {"this_property": ["Our DFT code, r²SCAN+SOC single point with band energies, 4 runs (8 atoms, 288 k-points): from 11 s (bands at 30 k-points) to 33 s (bands at 257 k-points) on 16 vCPUs (AMD EPYC), summing to 1.7 min.", "BoltzTraP2, band interpolation and Boltzmann transport (8 atoms, 12 bands, 694 irreducible k-points): 20 s on 4 vCPUs (Intel Xeon).", "BoltzTraP2, band interpolation and search for valleys (8 atoms, 12 bands, 694 irreducible k-points): 14 s on 4 vCPUs (Intel Xeon).", "Together these used 29 vCPU-minutes."]}}